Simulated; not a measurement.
{"formula": "MgCrIr4Ga2", "space_group": "P4/mmm", "property": "magnetic ground state among collinear orders", "method": {"name": "r²SCAN", "program": "dft", "known_error": "On metals of V to Ni other than oxides and halides in our tests, it told rightly whether a magnet has a net moment or is an antiferromagnet in 82 of 96, made strong magnets' net moments 14% too large on average, and gave moments to 13 of 22 that have no magnetic order. Its competing phases and elements may have used any of our builds. Put on one zero, their energies agreed within 0.13 meV per atom in nine of ten, but about one magnetic run in fifty ended in another state."}, "notes": ["The moments are spins alone, and a site's is that within a sphere whose radius is about 0.4 of its atom's shortest bond.", "The values with spin–orbit coupling rest on a further run, with no atom moved and the spins started along c. All the others leave it out.", "Plain r²SCAN's moments in the antiferromagnetic metals that we tested were about right where the measured ones are large, but 1 to 2 μB too high where those are about 2 μB or less. Plain r²SCAN also gives moments, small or large, to many metals that have no magnetic order."], "caution": "Some of these results are doubtful; see the notes after them.", "values": {"magnetic_order": "antiferromagnetic", "kind_of_order_is_decided_in_this_method": true, "net_moment_μB_per_formula_unit": 0.0, "site_moments_μB": {"Cr": [2.51, -2.51]}, "with_spin_orbit": {"sizes_of_spin_moments_μB": {"Cr": 2.51}}, "without_it_on_the_same_k_points": {"sizes_of_spin_moments_μB": {"Cr": 2.51}}, "list_of_orders": [{"order": "the ground state's order (spins opposed in half of the Cr–Cr pairs at 4.28 Å and all at 6.04 Å)", "energy_meV_per_magnetic_atom": -75}, {"order": "spins opposed in all of the Cr–Cr pairs at 4.28 Å and all at 6.04 Å", "energy_meV_per_magnetic_atom": -57}, {"order": "spins opposed in half of the Cr–Cr pairs at 4.28 Å and none at 6.04 Å", "energy_meV_per_magnetic_atom": -45}, {"order": "spins opposed in all of the Cr–Cr pairs at 4.28 Å and none at 6.04 Å", "energy_meV_per_magnetic_atom": -32}, {"order": "parallel spins", "energy_meV_per_magnetic_atom": 0}]}, "structure": {"cell": {"a": 4.285, "c": 6.04}, "sites": [["Mg", "1a", 0, 0, 0], ["Cr", "1d", 0.5, 0.5, 0.5], ["Ir", "4i", 0, 0.5, 0.2568], ["Ga", "1b", 0, 0, 0.5], ["Ga", "1c", 0.5, 0.5, 0]], "relaxed_in": "r²SCAN", "starting_structure": "a calculated one from the Open Quantum Materials Database"}, "ground_state": {"method": "r²SCAN", "program": "dft", "energy_above_hull_meV_per_atom": 0}, "notes_on_the_results": {"notes": ["By their coarse meshes of k-points, the list's energies can be several meV off.", "Spins are opposed in half of the Cr–Cr pairs at 4.28 Å and in all at 6.04 Å. The spins form alternating (101) layers, 3.5 Å apart.", "This is the lowest state found from seven collinear starts. The list's distances and energies, per Cr, are from rougher runs with fewer k-points, on the structure relaxed from parallel spins. With the two compared states relaxed and with the full k-points, this state lies 77 meV per Cr below parallel spins. The list leaves out further states, from −21 up."]}}